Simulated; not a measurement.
{"formula": "KMgScTe3", "space_group": "P2_1/m", "property": "electric field gradients and quadrupole couplings", "method": {"name": "r²SCAN+rVV10", "program": "dft", "known_error": "In our tests on 74 crystals, 83 quadrupole couplings of various elements lay typically 10% from the measured ones, and within 25% four times in five, though small ones can be far off."}, "notes": ["The gradients are for atoms at rest. Vzz is the tensor's principal value of largest size. A coupling is the size of eQVzz/h, for the isotope's tabulated quadrupole moment Q (Stone, IAEA, INDC(NDS)-0833, 2021). A site's number counts its element's sites in the structure's order.", "Spin–orbit coupling is left out, which can move the gradients at and beside Te. In our tests it moved some heavy elements' by next to nothing, and Bi's in Bi₂Se₃ by over half.", "The remaining notes are on the crystal's structure and ground state.", "The gap in r²SCAN+rVV10 is typically 20 to 30% too narrow, by our tests.", "With spin–orbit coupling a gap in r²SCAN+rVV10 is usually too narrow, so it needn't be nearer the real one than the gap without."], "caution": "Some of these results are doubtful; see the notes after them.", "values": {"sites": {"K": {"Vzz_1e21_V_per_m2": 0.41, "asymmetry": 0.32, "isotope": "39K", "quadrupole_coupling_size_MHz": 0.6, "highest_NQR_line_MHz": 0.305}, "Mg": {"Vzz_1e21_V_per_m2": -0.67, "asymmetry": 0.6, "isotope": "25Mg", "quadrupole_coupling_size_MHz": 3.23, "highest_NQR_line_MHz": 0.914}, "Sc": {"Vzz_1e21_V_per_m2": 1.3, "asymmetry": 0.15, "Vzz_axis": "towards a neighbouring Te", "isotope": "45Sc", "quadrupole_coupling_size_MHz": 6.91, "highest_NQR_line_MHz": 1.48}, "Te1": {"Vzz_1e21_V_per_m2": -6.39, "asymmetry": 0.41}, "Te2": {"Vzz_1e21_V_per_m2": -2.73, "asymmetry": 0.79}, "Te3": {"Vzz_1e21_V_per_m2": 5.04, "asymmetry": 0.87}}}, "structure": {"cell": {"a": 9.206, "b": 4.347, "c": 10.407, "beta": 107.96}, "sites": [["K", "2e", 0.2133, 0.25, 0.243], ["Mg", "2e", 0.0858, 0.25, 0.612], ["Sc", "2e", 0.6685, 0.25, 0.131], ["Te", "2e", 0.1137, 0.25, 0.8784], ["Te", "2e", 0.5359, 0.25, 0.8433], ["Te", "2e", 0.7693, 0.25, 0.4586]], "relaxed_in": "r²SCAN+rVV10", "starting_structure": "a calculated one from the Alexandria database"}, "ground_state": {"method": "r²SCAN+rVV10", "program": "dft", "energy_above_hull_meV_per_atom": 39, "magnetic_order": "none"}, "notes_on_the_results": {"notes": ["Where the asymmetry is near 1, Vzz's sign and axis say little."]}, "run_times": {"this_property": ["r²SCAN+rVV10 single point with electric field gradients (12 atoms, 100 k-points): 14 s on 16 vCPUs (Intel Xeon)."]}}